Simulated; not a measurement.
{"step": "COH* → OH* + C*", "face": "Co(0001)", "about": "Part of a network of reactions for the thermal atomic layer deposition of Co on itself. The slab was cut from the crystal at rev-vdW-DF2's lattice (a = 2.478, c = 4.003 Å), and is 6.0 Å thick, with its lowest 50% of atoms held. It's a magnet in rev-vdW-DF2, with up to 1.7 μB on an atom, and the learned potentials that proposed its structures take no spin. In rev-vdW-DF2's tests of this slab with Cl, CO and an adatom, a finer k-mesh than the energies' moved an energy of adsorption by up to 0.02 eV (1.2%), a wider cell (where the site was the same) by 0.01 eV (0.7%), and more held layers by 0.02 eV (0.9%), where the percentages are of those energies' mean size. r²SCAN+rVV10 makes the clean slab a stronger magnet than rev-vdW-DF2 does (1.80 μB an atom against 1.67), and can stand apart on it: counted from CH₄ and H₂, it puts a C atom 0.67 eV higher, against at most 0.13 on the pure metals without spin.", "method": "Plane-wave PAW DFT in our DFT code. rev-vdW-DF2 made the structures and vibrations, from starts that learned potentials proposed, and r²SCAN+rVV10, optB88-vdW and RPBE are single points on those structures. optB88-vdW is close kin to rev-vdW-DF2, so their agreement shows little, and RPBE has no dispersion, so it binds large fragments too weakly. A star marks what is adsorbed. Each fragment is alone in its cell on a clean face, where a film that grows is crowded and rough. Energies are electronic, with no zero-point energy unless they say so. The slab is Co64, with its lowest 32 atoms held, in a cell of 0.85 nm² by 22.5 Å, with a dipole correction. Its k-mesh is 2×2 shifted for structures and 3×3 shifted for energies, which are extrapolated from a Gaussian smearing of 0.2 eV. Each energy had a search for lower electronic states. rev-vdW-DF2's also tested for a magnet, and the other methods have spin only where it found one. Wavenumbers are with the slab held still, so by the reduced mass the stretch of a bond to one of its atoms is too low, by up to about half where that atom is much the lighter. Reactants and products are each at their lowest found, and apart, from runs that aren't among those timed here. Atoms count as bonded within 1.22 times the sum of their covalent radii plus 0.1 Å, and hollows of different stacking aren't told apart.", "search": "The learned potential PET-MAD began 18 scans and 40 guesses with the bonds half made, and refined the lowest, which it also tried at 24 other places. Another learned potential climbed from 32 copies of the lowest tops. DFT tried 3 of the lowest paths, and a lower one may exist. Moves between sites and conformers are taken to be faster than the step. One calculator jumped between all these structures, which is the likely cause of any warning on its trajectory's energy.", "known_errors": ["Against 15 barriers of small molecules on Ru, Rh, Ir and NiAl, derived from measurements (three are those of functionals that match molecular beams, one of them RPBE), the mean absolute error was 0.41 eV (46% of the mean size) in rev-vdW-DF2, 0.50 (55%) in r²SCAN+rVV10, 0.35 (39%) in optB88-vdW and 0.16 (18%) in RPBE. On average rev-vdW-DF2 put the 7 from the gas 0.56 eV (77%) too low, the 5 splittings on the surface 0.29 eV (31%) too low and the 3 recombinations 0.28 eV (22%) too high. In rev-vdW-DF2, 29 differences between them of over 0.2 eV (0.87 on average) were 58% off, and 86% had the right sign. So rev-vdW-DF2 missed our pass mark (0.2 eV and 25%, with differences under 50% off and 85% right in sign). RPBE met it. Trends between faces are barely tested. No measured case had a halogen, a precursor or a large ligand, or was on Mo or a silicide.", "A random 162 steps were searched again on PET-MAD alone, about three times as hard and from another seed. In rev-vdW-DF2 its top was over 0.1 eV lower (about 14% of a typical barrier) in 24, and that much higher in 11. Only 10 of the lower ones were converged saddles that lead to the products, and those were at most 0.5 eV lower.", "As a test of the program alone, VASP made r²SCAN+rVV10 single points on the same structures for 1099 steps of smaller fragments without spin. Its barriers differed from our DFT code's by a mean 0.004 eV (0.6% of their mean size), and by at most 0.03."], "outcome": "The top is a saddle that was converged on DFT's forces, with a negative curvature along its mode. DFT relaxations from its two sides gave the structures before and after it. Those could stop at 0.05 eV/Å, so either may be a shelf and no true minimum.", "top_above_the_reactants_eV": {"rev-vdW-DF2": 1.51, "r²SCAN+rVV10": 1.64, "optB88-vdW": 1.48, "RPBE": 1.68, "range": "0.20 eV, 13% of their mean size (0.16 eV without RPBE)"}, "reaction_energy_eV": {"rev-vdW-DF2": -0.03, "r²SCAN+rVV10": -0.16, "optB88-vdW": -0.07, "RPBE": 0.3, "range": "0.46 eV, 329% of their mean size (0.13 eV without RPBE)", "signs": "differ, but only by RPBE's"}, "rates": {"about": "By transition-state theory, at kT/h over the highest in free energy of the top and the two sides, with no tunnelling, diffusion or count of equivalent paths. Where two fragments meet, a constant is per site, and is to be multiplied by both coverages. The adsorbate's atoms vibrate harmonically on a rigid slab, with imaginary modes and those under 50 cm⁻¹ raised to that, which understates the entropy of what is loosely bound.", "°C": [200, 300, 400], "forward": {"rev-vdW-DF2_zero_point_change_to_the_top_eV": -0.05, "rev-vdW-DF2_prefactor_over_the_top_at_300_°C_per_s": "1.7e+12", "log10_rate_constant_per_s": {"rev-vdW-DF2": [-3.4, -0.7, 1.3], "r²SCAN+rVV10": [-4.7, -1.8, 0.3], "optB88-vdW": [-3.1, -0.4, 1.5], "RPBE": [-5.2, -2.1, 0.0], "range": [2.1, 1.7, 1.5], "range_without_RPBE": [1.6, 1.4, 1.2]}}, "backward": {"rev-vdW-DF2_zero_point_change_to_the_top_eV": -0.03, "rev-vdW-DF2_prefactor_over_the_top_at_300_°C_per_s": "1.6e+13", "log10_rate_constant_per_s": {"rev-vdW-DF2": [-3.0, -0.1, 1.9], "r²SCAN+rVV10": [-5.7, -2.4, 0.0], "optB88-vdW": [-3.0, -0.2, 1.9], "RPBE": [-1.2, 1.3, 3.1], "range": [4.5, 3.7, 3.1], "range_without_RPBE": [2.7, 2.3, 1.9]}}}, "in_rev-vdW-DF2": {"apart": {"COH*": "C to 3 Co", "C*": "C to 3 Co", "OH*": "O to 3 Co"}, "along_the_path": {"before": {"eV_against_the_top_on_the_structures_mesh": -1.5, "parting_C1–O2_Å": 1.34, "bonded": "C to 3 Co"}, "top": {"eV_against_the_top_on_the_structures_mesh": 0.0, "parting_C1–O2_Å": 2.01, "bonded": "C to 3 Co; O to 1 Co"}, "after": {"eV_against_the_top_on_the_structures_mesh": -1.38, "parting_C1–O2_Å": 3.13, "bonded": "C to 3 Co; O to 3 Co"}}, "at_the_top": {"bonds_to_the_slab_Å": {"C1–Co(s)": [1.77, 1.79, 1.84], "O2–Co(s)": [1.97]}, "own_bonds_Å": {"O2–H3": 0.98}, "bader_charge_e": -0.87, "bader_charges_e": {"C1": -0.46, "O2": -0.94, "H3": 0.53}, "work_function_eV": {"clean": 5.21, "with_it": 5.26}, "d_band_centre_of_the_bonded_atoms_when_clean_eV": -1.39, "moment_of_the_cell_μB": {"clean": 106.89, "with_it": 104.8}, "largest_move_of_a_slab_atom_Å": 0.1, "wavenumbers_cm-1": "278i 83 364 418 443 491 541 737 3593", "structure_Å": "C1 0.00 0.00 1.03; O2 -0.29 1.75 1.98; H3 0.56 1.92 2.44; Co(s) -1.28 -0.71 0.04; Co(s) 1.33 -0.69 0.07; Co(s) 0.04 1.55 0.05"}}, "run_times": ["a search for a fragment's poses with the learned potential PET-MAD (67 atoms): 146 s on 16 vCPUs (AMD EPYC).", "a search for a step's saddles with the learned potential PET-MAD (67 atoms): 1,485 s on 16 vCPUs (AMD EPYC).", "rev-vdW-DF2 search for a saddle and its ends in our DFT code, with the learned potential PET-MAD choosing the steps, 2 runs (67 atoms): 604 to 3,854 s each on 16 vCPUs (AMD EPYC, Intel Xeon).", "rev-vdW-DF2 relaxation of a slab in our DFT code (64 atoms): 82 s on 16 vCPUs (Intel Xeon).", "rev-vdW-DF2 single point on a slab in our DFT code, with a search for lower electronic states, 3 runs (64 to 67 atoms): 138 to 294 s each on 16 vCPUs (AMD EPYC, Intel Xeon).", "r²SCAN+rVV10 single point on a slab in our DFT code, with a search for lower electronic states, 2 runs (64 to 67 atoms): 241 to 246 s each on 16 vCPUs (AMD EPYC).", "optB88-vdW single point on a slab in our DFT code, with a search for lower electronic states, 2 runs (64 to 67 atoms): 226 to 277 s each on 16 vCPUs (AMD EPYC, Intel Xeon).", "RPBE single point on a slab in our DFT code, with a search for lower electronic states, 2 runs (64 to 67 atoms): 124 to 183 s each on 16 vCPUs (AMD EPYC, Intel Xeon).", "searches for saddles and their ends with a learned potential, and not DFT (67 atoms): 16 s on one shared H100.", "rev-vdW-DF2 force constants of an adsorbate by finite differences in our DFT code (67 atoms): 367 s on 16 vCPUs (AMD EPYC)."]}